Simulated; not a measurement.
{"formula": "SnH6C2OSF2", "space_group": "P-1", "property": "Bader charges", "method": {"name": "r²SCAN+rVV10, with Bader's analysis of the density", "program": "our DFT code", "known_error": "In our tests on over 100 crystals, our DFT code's and VASP's mean charges of an element differed by 0.01 e in the median, and by about 0.3 e at most, in perchlorates, where our DFT code's match a calculation with all the electrons."}, "notes": ["A Bader charge is not an oxidation state: in a salt it's usually smaller, and in an alloy it also counts how the atoms share the space.", "Our own script averages the atoms' charges, and gives any maximum of the density on a bond between two like atoms of a non-metal or metalloid to those atoms.", "The values leave out spin–orbit coupling.", "The remaining notes are on the crystal's structure and ground state.", "In a crystal of molecules, the gap in r²SCAN+rVV10 was typically 35 to 45% narrower than by G₀W₀ in our tests."], "values": {"mean_charges_e": {"Sn": 1.55, "H": 0.09, "C": -0.22, "O": -1.35, "S": 1.25, "F": -0.79}, "mean_basin_volumes_Å3": {"Sn": 27.0, "H": 6.0, "C": 11.3, "O": 15.9, "S": 15.3, "F": 15.2}}, "structure": {"cell": {"a": 5.536, "b": 7.683, "c": 7.774, "alpha": 72.17, "beta": 72.99, "gamma": 74.97}, "sites": [["Sn", "2i", 0.1839, 0.4551, 0.1678], ["H", "2i", 0.1396, 0.7804, 0.4736], ["H", "2i", 0.1827, 0.1603, 0.8711], ["H", "2i", 0.2151, 0.9178, 0.8887], ["H", "2i", 0.2178, 0.0814, 0.6664], ["H", "2i", 0.44, 0.6581, 0.3651], ["H", "2i", 0.4288, 0.7789, 0.5347], ["C", "2i", 0.2675, 0.0489, 0.8], ["C", "2i", 0.3458, 0.7771, 0.4243], ["O", "2i", 0.2834, 0.142, 0.3364], ["S", "2i", 0.3914, 0.9815, 0.2398], ["F", "2i", 0.0672, 0.6579, 0.9136], ["F", "2i", 0.4604, 0.3488, 0.9678]], "relaxed_in": "r²SCAN+rVV10", "starting_structure": "a measured one from the Crystallography Open Database"}, "ground_state": {"method": "r²SCAN+rVV10", "program": "our DFT code", "energy_above_hull_meV_per_atom": 150, "magnetic_order": "none"}, "run_times": {"this_property": ["Our DFT code, r²SCAN+rVV10 single point with Bader charges (26 atoms, 140 k-points): 29 s on 16 vCPUs (Intel Xeon)."]}}